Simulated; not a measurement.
{"formula": "CaScAgAu", "space_group": "P4mm", "property": "relaxed structure and formation energy", "method": {"name": "r²SCAN", "program": "our DFT code", "known_error": "On alloys and other crystals with few anions or none in our tests, it missed measured formation enthalpies by 0.05 eV per atom and volumes by 1.5% on average. Its competing phases and elements may have used any of our builds. Put on one zero, their energies agreed within 0.13 meV per atom in nine of ten, but about one magnetic run in fifty ended in another state."}, "notes": ["A learned potential took the relaxation's first steps, and DFT finished it. No distortion of lower symmetry was looked for, except any that an order of spins or orbitals brings, so the crystal may be unstable against one.", "The values with spin–orbit coupling rest on a further run, with no atom moved. All the others leave it out. In our tests on six compounds, our DFT code and VASP differed by 0.01 eV per atom on average in the coupling's effect on the formation energy.", "The hull is built from a list of measured and predicted phases of these elements, in the same method. Most of those were relaxed by a learned potential and then loosely by DFT, which in a few left the potential's cell as it was.", "In our tests the cohesive energies of 22 transition metals missed by 0.4 eV per atom on average, and a compound carries its elements' errors in proportion.", "The states at the Fermi level are averaged over about 0.1 eV.", "The formation energy is relative to fcc Ca, hcp Sc (ferromagnetic in r²SCAN, unlike the real metal; the moments lower that metal by about 40 meV per Sc atom), fcc Ag and fcc Au.", "Our list of phases has no other structure of this formula, so none was compared."], "structure": {"cell": {"a": 3.487, "c": 7.198}, "sites": [["Ca", "1a", 0, 0, 0], ["Sc", "1a", 0, 0, 0.4843], ["Ag", "1b", 0.5, 0.5, 0.7086], ["Au", "1b", 0.5, 0.5, 0.2847]], "relaxed_in": "r²SCAN", "before_relaxation": {"source": "a calculated one from the Alexandria database", "space_group": "P4mm", "cell": {"a": 3.524, "c": 7.188}, "sites": [["Ca", "1a", 0, 0, 0], ["Sc", "1a", 0, 0, 0.4839], ["Ag", "1b", 0.5, 0.5, 0.7107], ["Au", "1b", 0.5, 0.5, 0.2829]]}}, "values": {"formation_energy_eV_per_atom": -0.562, "energy_above_hull_meV_per_atom": 27, "cohesive_energy_eV_per_atom": 3.66, "band_gap_eV": 0.0, "states_at_fermi_level_per_eV_per_atom": 0.7, "unenhanced_sommerfeld_coefficient_mJ_per_K2_per_mol_of_atoms": 1.66, "density_g_per_cm3": 7.4, "volume_Å3_per_atom": 21.88, "magnetic_order": "none", "formation_energy_with_spin_orbit_eV_per_atom": -0.58, "band_gap_with_spin_orbit_eV": 0.0, "states_at_fermi_level_with_spin_orbit_per_eV_per_atom": 0.63, "dimensions_of_bonding": 3, "is_polar": true, "nearest_neighbours_Å": {"Sc–Au": 2.85, "Sc–Ag": 2.95, "Ca–Au": 3.21}, "neighbours": {"Ca": "4 Au at 3.21 Å, 4 Ag at 3.24 Å, 1 Sc at 3.49 Å and 4 Ca at 3.49 Å", "Sc": "4 Au at 2.85 Å, 4 Ag at 2.95 Å, 1 Ca at 3.49 Å and 4 Sc at 3.49 Å", "Ag": "4 Sc at 2.95 Å, 1 Au at 3.05 Å, 4 Ca at 3.24 Å and 4 Ag at 3.49 Å", "Au": "4 Sc at 2.85 Å, 1 Ag at 3.05 Å, 4 Ca at 3.21 Å and 4 Au at 3.49 Å"}, "lowest_mixture_of_other_formulas": [{"formula": "Ca2AgAu", "space_group": "Pmc2_1", "share_of_atoms": 0.5, "formation_energy_eV_per_atom": -0.586, "structure_is_from": "OQMD"}, {"formula": "ScAg2", "space_group": "I4/mmm", "share_of_atoms": 0.188, "formation_energy_eV_per_atom": -0.292, "structure_is_from": "the Materials Project"}, {"formula": "Sc2Au", "space_group": "Pnma", "share_of_atoms": 0.188, "formation_energy_eV_per_atom": -0.715, "structure_is_from": "the Materials Project"}, {"formula": "ScAu", "space_group": "Cmcm", "share_of_atoms": 0.125, "formation_energy_eV_per_atom": -0.86, "structure_is_by_analogy": true}], "energy_above_that_mixture_meV_per_atom": 27}, "notes_on_the_results": {"notes": ["The ScAu in the mixture lies 5 meV per atom below a measured form, which is in space group Pm-3m (COD 1510291).", "No lower state came from starting with parallel or opposed spins."]}, "run_times": {"relaxation_and_ground_state": ["The learned potential PET-MAD, first guess at the structure, which DFT may not use (4 atoms): 19 s on 4 vCPUs (AMD EPYC).", "Our DFT code, r²SCAN single point, 11 runs: from 7 s (4 atoms, 100 k-points, spin-polarised) to 29 s (8 atoms, 192 k-points, spin-polarised, light settings) on 4 vCPUs (AMD EPYC), summing to 2.5 min.", "Our DFT code, r²SCAN relaxation (4 atoms, 432 k-points, 4 steps): 15 s on 4 vCPUs (AMD EPYC).", "Our DFT code, r²SCAN relaxation (4 atoms, 2,352 k-points, 5 steps): 15 s on 16 vCPUs (AMD EPYC).", "Our DFT code, r²SCAN single point with band energies (4 atoms, 486 k-points, bands at 242 k-points): 19 s on 4 vCPUs (AMD EPYC).", "Our DFT code, r²SCAN single point with density of states (4 atoms, 1,600 k-points): 18 s on 4 vCPUs (AMD EPYC).", "Our DFT code, r²SCAN+SOC single point with density of states (4 atoms, 1,600 k-points): 23 s on 16 vCPUs (AMD EPYC).", "Together these used 25 vCPU-minutes."]}}